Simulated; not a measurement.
{"formula": "RbSn2Cl5", "space_group": "I4/mcm", "property": "Seebeck coefficient against doping and temperature", "of": {"carriers": "holes"}, "method": {"name": "Boltzmann equation at a constant relaxation time, on HSE06's bands with spin–orbit coupling, as our own script fitted them to its levels and r²SCAN's", "program": "The DFT code and BoltzTraP2 26.3.1", "known_error": "In our only tests with gaps over 1 eV in r²SCAN, on three oxides and TiCoSb, whose gaps reach 2.2 eV, it fell short of all 14 measured coefficients, typically by a third."}, "notes": ["BoltzTraP2 interpolated the bands from 159 k-points that symmetry leaves distinct, and misses further points near the edges by about 1 meV.", "Each mass is that of one parabolic band with as many holes and the same conductivity or Seebeck coefficient.", "The values without an axis are for grains of all orientations side by side.", "While one sign of carrier conducts, the coefficient depends on how the relaxation time changes with energy, and not on its length. The second set of values has scattering in proportion to the density of states, which in doped crystals missed measurements by more, nearly always falling short, and sometimes had the wrong sign.", "The highest power factor is sought among the dopings of 10¹⁷ to 10²¹ per cm³ that give the coefficient the carriers' own sign, and leave the Fermi level within 0.5 eV of the gap.", "Doping only moves the Fermi level in the static crystal's bands, which is crude at 10²¹ per cm³. Phonon drag and polarons are left out, and whether the crystal can be so doped or so heated isn't calculated.", "The remaining notes are on the crystal's structure and ground state.", "The gap of a halide in r²SCAN+rVV10 is typically 25 to 35% too narrow, by our tests."], "values": {"net_doping_per_cm3": [1e+18, 1e+19, 1e+20, 1e+21], "seebeck_coefficient_microvolt_per_K": {"300 K": [667, 469, 272, 83], "600 K": [730, 531, 333, 138], "900 K": [762, 564, 366, 167]}, "seebeck_coefficient_with_scattering_by_density_of_states_microvolt_per_K": {"300 K": [625, 427, 232, 44], "600 K": [697, 499, 301, 110], "900 K": [744, 546, 348, 157]}, "seebeck_coefficient_by_axis_microvolt_per_K": {"a": {"300 K": [668, 469, 272, 83], "600 K": [733, 534, 336, 143], "900 K": [768, 569, 371, 174]}, "c": {"300 K": [667, 469, 272, 82], "600 K": [720, 521, 323, 122], "900 K": [746, 548, 349, 147]}}, "conductivity_over_relaxation_time_1e18_per_ohm_m_s": {"300 K": [0.016, 0.16, 1.6, 12], "600 K": [0.01, 0.1, 1.0, 8.4], "900 K": [0.0074, 0.074, 0.73, 6.3]}, "conductivity_over_relaxation_time_by_axis_1e18_per_ohm_m_s": {"a": {"300 K": [0.017, 0.17, 1.7, 13], "600 K": [0.012, 0.12, 1.1, 9.4], "900 K": [0.0084, 0.084, 0.83, 7.2]}, "c": {"300 K": [0.013, 0.13, 1.2, 9.8], "600 K": [0.0081, 0.081, 0.79, 6.3], "900 K": [0.0054, 0.054, 0.53, 4.4]}}, "fermi_level_below_the_valence_band_top_eV": {"300 K": [-0.14, -0.08, -0.02, 0.07], "600 K": [-0.34, -0.22, -0.1, 0.03], "900 K": [-0.56, -0.39, -0.21, -0.01]}, "conductivity_mass_in_electron_masses": {"300 K": [1.8, 1.8, 1.8, 2.3], "600 K": [2.7, 2.7, 2.7, 3.4], "900 K": [3.8, 3.8, 3.9, 4.5]}, "seebeck_mass_in_electron_masses": {"300 K": [3.8, 3.8, 3.8, 2.9], "600 K": [3.1, 3.1, 3.1, 2.7], "900 K": [2.7, 2.7, 2.6, 2.4]}, "highest_power_factor_over_relaxation_time_1e10_W_per_m_K2_s": {"300 K": 14, "600 K": 18, "900 K": 18}, "doping_at_that_power_factor_per_cm3": {"300 K": 3e+20, "600 K": 5e+20, "900 K": 7e+20}, "seebeck_coefficient_at_that_power_factor_microvolt_per_K": {"300 K": 178, "600 K": 192, "900 K": 194}, "gap_of_these_bands_eV": 3.73}, "structure": {"cell": {"a": 7.99, "c": 14.056}, "sites": [["Rb", "4a", 0, 0, 0.25], ["Sn", "8h", 0.1751, 0.6751, 0], ["Cl", "4c", 0, 0, 0], ["Cl", "16l", 0.1669, 0.6669, 0.3665]], "relaxed_in": "r²SCAN+rVV10", "starting_structure": "a calculated one from the Materials Cloud three-dimensional crystals database, as copied in the data set Massive Atomic Diversity"}, "ground_state": {"method": "r²SCAN+rVV10", "program": "dft", "energy_above_hull_meV_per_atom": 0, "magnetic_order": "none"}, "notes_on_the_results": {"notes": ["The bands are r²SCAN's, corrected by a fit to HSE06's own levels at 35 k-points. Near the edges the fit misses a point that is left out of it by about 1 meV, on average.", "The bands have a gap of 3.73 eV, against a gap of 3.17 eV in r²SCAN with spin–orbit coupling.", "Within 0.3 eV of their top, the valence bands have maxima at a point near k = (0.3, 0.3, 1) (4 valleys) and at the zone-boundary point k = (0, 0, 1) (one valley, 0.10 eV lower). Here k is in the reciprocal axes of the conventional cell. Valleys with a barrier of under 15 meV between them count as one."]}, "run_times": {"this_property": ["r²SCAN single point, 2 runs (16 atoms): 8 s (3×3×3 k-mesh) and 13 s (5×5×5 k-mesh) on 4 vCPUs (AMD EPYC).", "r²SCAN single point with band energies, 2 runs (16 atoms, 3×3×3 k-mesh): 8 s (bands at 42 k-points) and 10 s (bands at 32 k-points) on 16 vCPUs (AMD EPYC).", "r²SCAN single point with band energies (16 atoms, 3×3×3 k-mesh, bands at 10 k-points): 10 s on 4 vCPUs (AMD EPYC).", "r²SCAN+SOC single point with band energies, 6 runs (16 atoms, 3×3×3 k-mesh): from 10 s (bands at 5 k-points) to 64 s (bands at 98 k-points) on 16 vCPUs (AMD EPYC), summing to 2.9 min.", "Gaussian-process model of a hybrid's correction to the bands, 3 runs: 2 s each on 4 vCPUs (AMD EPYC), summing to 6 s.", "HSE06+SOC single point with band energies, 3 runs (16 atoms, 16 k-points, light settings): from 75 s to 77 s (both of those: bands at 9 k-points) on 32 vCPUs (AMD EPYC), summing to 3.8 min.", "BoltzTraP2, band interpolation and Boltzmann transport (16 atoms, 9 bands, 159 irreducible k-points): 3 s on 4 vCPUs (AMD EPYC).", "BoltzTraP2, band interpolation and search for valleys (16 atoms, 9 bands, 159 irreducible k-points): 3 s on 4 vCPUs (AMD EPYC).", "Together these used 2.9 vCPU-hours."]}}